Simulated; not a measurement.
{"material": "PtTe₂ on SiGe(110)", "family": "metallic compounds on silicon and germanium", "design": {"semiconductor": "SiGe", "face": "(110)", "contact": "PtTe2"}, "name": "PtTe₂ on SiGe(110)", "semiconductor": "SiGe", "semiconductor_face": "(110)", "contact": "PtTe2", "contact_structure": "relaxed from COD 1537197", "contact_space_group": "P-3m1", "spin": "none, so any magnetic order is left out", "terminating_element": null, "segregated_element": null, "method": "Periodic cells of alternating semiconductor and contact, each with two interfaces and its own orientation of the contact, which takes the strain. The learned potential PET-MAD chose each cell's endings and arrangement. Our DFT code then relaxed all but the semiconductor's middle in r²SCAN (PAW, 480 eV). A barrier joins r²SCAN's Fermi level to the bulk's HSE06 band edges through the electrostatic potential in that middle, with spin–orbit coupling in the valence edge. It and the interface energy are means of the cell's two interfaces. The interface energy is against the bulk semiconductor and the strained contact, whose strain energy is the learned potential's, at the chemical potentials given, which are in the middle of any range that is left free, and against the pure element for any added atoms. That with no reservoir has each cell at the potentials that favour it least, of those that the two crystals allow. A relaxation has settled once its forces are under 0.12 eV/Å and the next step promises under 0.03 eV, or once they are under 0.35 eV/Å and two steps have gained under 0.03 eV.", "check_against_measurements": {"summary": "This method failed its comparison with measurements on such contacts. Against published barriers of 12 compound contacts on Si and Ge, half of them sputtered nitrides and most with one reading, it was 0.30 eV off (root mean square). The difference between two contacts was 0.36 eV off, which is worse than the 0.26 eV of predicting none, and had the right sign in only 7 of 18 pairs that differ by 0.2 eV or more. Three of the nitrides, including the worst miss, had an amorphous layer at the interface, which the calculation lacks, but it fails without them too. SiGe and interface energies are unchecked. So these values are this method's, and aren't known to be a real contact's.", "properties": {}}, "notes": ["every interface is clean and at 0 K; the search lets the outer 3 to 4 Å of each crystal mix, which for a reactive metal can take up most or all of the contact, as that may be only 11 Å thick", "the search is short and can miss the lowest arrangement, and the barriers have no image lowering or band bending", "the k-mesh is shifted to leave out the zone's centre, so states at a band's very edge aren't sampled; a negative barrier means that the Fermi level lies in the band, and its size is rough", "VASP supplied the band edges' small steps from the k-mesh to the true extrema, and the spin–orbit shift", "SiGe is an ordered crystal, which stands for the alloy with equal parts"], "caution": "Some of these results are doubtful; see the notes after them.", "electron_barrier_eV": 0.81, "hole_barrier_eV": 0.23, "hse06_band_gap_eV": 1.03, "interface_energy_J_per_m2": 0.53, "interface_energy_with_no_reservoir_J_per_m2": 0.74, "values_are": "means over the cells", "cells_without_a_result": 0, "barrier_standard_error_eV": 0.12, "barrier_standard_error_is": "from the difference between a cell's two interfaces", "chemical_potentials_against_the_elements_eV": {"Si": 0.01, "Ge": 0.01, "Pt": -0.65, "Te": -0.32}, "cells": [{"contact_face": "(10-10)", "contact_strains_percent": [0.7, -3.1], "area_angstrom2": 43.5, "formula": "Ge27Pt7Si28Te14", "electron_barrier_eV": 0.78, "hole_barrier_eV": 0.26, "interface_energy_J_per_m2": 0.51, "rough_electron_barriers_at_the_semiconductors_upper_and_lower_faces_from_the_field_in_its_middle_eV": [1.0, 0.55], "k_mesh": [4, 4, 1], "largest_force_eV_per_angstrom": 0.066, "relaxation_settled": true, "thickest_mixed_layer_angstrom": 0.0, "contact_atoms": 21, "contact_atoms_over_3.6_angstrom_from_the_semiconductors": 13, "structure_from_the_learned_potential": {"lattice_angstrom": [[3.921, 5.545, 0.0], [-3.921, 5.545, 0.0], [-0.027, -2.722, 39.304]], "species": ["Te", "Te", "Pt", "Pt", "Te", "Te", "Ge", "Ge", "Si", "Si", "Si", "Si", "Ge", "Ge", "Ge", "Ge", "Si", "Si", "Si", "Si", "Ge", "Ge", "Si", "Si", "Ge", "Ge", "Si", "Si", "Ge", "Ge", "Si", "Si", "Ge", "Ge", "Si", "Si", "Ge", "Ge", "Si", "Si", "Ge", "Ge", "Si", "Si", "Ge", "Ge", "Si", "Si", "Ge", "Ge", "Si", "Si", "Ge", "Ge", "Ge", "Ge", "Si", "Si", "Si", "Si", "Ge", "Pt", "Te", "Te", "Te", "Te", "Pt", "Pt", "Te", "Te", "Te", "Te", "Pt", "Pt", "Te", "Te"], "cartesian_positions_angstrom": [[0.015, 6.655, -17.548], [0.015, 1.107, -17.539], [1.974, 8.03, -16.278], [-1.947, 8.03, -16.279], [0.014, 4.12, -15.58], [0.014, 9.669, -15.585], [-1.947, 6.975, -13.952], [1.972, 6.975, -13.952], [0.012, 5.62, -13.55], [0.012, 11.168, -13.552], [-1.951, 8.298, -11.88], [1.969, 8.298, -11.88], [0.01, 4.134, -11.693], [0.01, 9.68, -11.696], [-1.953, 6.938, -9.863], [1.968, 6.938, -9.863], [0.006, 5.55, -9.774], [0.006, 11.094, -9.775], [-1.956, 8.318, -7.878], [1.964, 8.317, -7.878], [0.005, 4.161, -7.824], [0.006, 9.706, -7.824], [-3.919, 5.551, -5.874], [0.002, 5.551, -5.874], [-1.957, 6.939, -5.898], [1.964, 6.939, -5.897], [-1.96, 8.317, -3.921], [-1.96, 2.772, -3.921], [0.0, 9.703, -3.921], [0.0, 4.158, -3.921], [0.0, 0.0, -1.96], [0.0, 5.545, -1.96], [-1.96, 6.931, -1.96], [1.96, 6.931, -1.96], [-1.96, 8.317, 0.0], [-1.96, 2.772, 0.0], [0.0, 9.703, 0.0], [0.0, 4.158, 0.0], [-3.921, 5.545, 1.96], [0.0, 5.545, 1.96], [-1.96, 6.931, 1.96], [1.96, 6.931, 1.96], [1.96, 2.772, 3.921], [-1.96, 2.772, 3.921], [0.0, 9.703, 3.921], [0.0, 4.158, 3.921], [-3.924, 5.532, 5.913], [-0.003, 5.532, 5.896], [-1.96, 6.924, 5.873], [1.956, 6.924, 5.873], [-1.954, 8.313, 7.829], [1.941, 8.314, 7.829], [-0.005, 4.144, 7.872], [-0.006, 9.724, 7.913], [-1.956, 6.925, 9.77], [1.944, 6.926, 9.77], [-0.007, 5.519, 9.857], [-0.007, 11.046, 9.966], [1.797, 8.394, 11.687], [-1.809, 8.394, 11.686], [-0.004, 4.117, 11.908], [-0.007, 9.927, 12.108], [1.975, 6.198, 13.171], [-1.986, 6.201, 13.172], [-0.004, 9.1, 14.743], [-0.006, 3.54, 14.815], [1.945, 5.112, 15.764], [-1.959, 5.112, 15.765], [-0.007, 1.028, 16.874], [-0.007, 6.544, 16.916], [-1.979, 3.835, 18.198], [1.96, 3.835, 18.197], [-0.01, 5.258, 19.345], [-0.011, 10.811, 19.345], [1.951, 6.651, 20.51], [-1.971, 6.651, 20.51]]}, "structure_relaxed_in_r2scan": {"lattice_angstrom": [[3.921, 5.545, 0.0], [-3.921, 5.545, 0.0], [-0.016, -2.7, 39.327]], "species": ["Te", "Te", "Pt", "Pt", "Te", "Te", "Ge", "Ge", "Si", "Si", "Si", "Si", "Ge", "Ge", "Ge", "Ge", "Si", "Si", "Si", "Si", "Ge", "Ge", "Si", "Si", "Ge", "Ge", "Si", "Si", "Ge", "Ge", "Si", "Si", "Ge", "Ge", "Si", "Si", "Ge", "Ge", "Si", "Si", "Ge", "Ge", "Si", "Si", "Ge", "Ge", "Si", "Si", "Ge", "Ge", "Si", "Si", "Ge", "Ge", "Ge", "Ge", "Si", "Si", "Si", "Si", "Ge", "Pt", "Te", "Te", "Te", "Te", "Pt", "Pt", "Te", "Te", "Te", "Te", "Pt", "Pt", "Te", "Te"], "cartesian_positions_angstrom": [[0.01, 6.686, -17.517], [0.01, 1.12, -17.48], [1.97, 8.036, -16.245], [-1.95, 8.036, -16.245], [0.009, 4.116, -15.583], [0.01, 9.665, -15.597], [-1.95, 6.978, -13.929], [1.965, 6.978, -13.929], [0.008, 5.616, -13.534], [0.008, 11.165, -13.542], [-1.953, 8.3, -11.86], [1.966, 8.3, -11.86], [0.006, 4.134, -11.674], [0.006, 9.682, -11.68], [-1.954, 6.933, -9.855], [1.965, 6.933, -9.855], [0.005, 5.543, -9.76], [0.005, 11.09, -9.763], [-1.956, 8.315, -7.871], [1.964, 8.315, -7.871], [0.004, 4.16, -7.818], [0.004, 9.706, -7.82], [-3.918, 5.544, -5.87], [0.002, 5.544, -5.87], [-1.958, 6.938, -5.895], [1.962, 6.938, -5.895], [-1.96, 8.317, -3.921], [-1.96, 2.772, -3.921], [0.0, 9.703, -3.921], [0.0, 4.158, -3.921], [0.0, 0.0, -1.96], [0.0, 5.545, -1.96], [-1.96, 6.931, -1.96], [1.96, 6.931, -1.96], [-1.96, 8.317, 0.0], [-1.96, 2.772, 0.0], [0.0, 9.703, 0.0], [0.0, 4.158, 0.0], [-3.921, 5.545, 1.96], [0.0, 5.545, 1.96], [-1.96, 6.931, 1.96], [1.96, 6.931, 1.96], [1.96, 2.772, 3.921], [-1.96, 2.772, 3.921], [0.0, 9.703, 3.921], [0.0, 4.158, 3.921], [-3.922, 5.533, 5.908], [-0.002, 5.54, 5.877], [-1.962, 6.927, 5.868], [1.959, 6.927, 5.868], [-1.958, 8.32, 7.808], [1.952, 8.32, 7.808], [-0.003, 4.15, 7.835], [-0.003, 9.72, 7.901], [-1.981, 6.923, 9.749], [1.974, 6.922, 9.749], [-0.004, 5.555, 9.78], [-0.004, 11.023, 9.955], [1.812, 8.408, 11.659], [-1.822, 8.409, 11.659], [-0.005, 4.152, 11.766], [-0.005, 9.93, 12.129], [1.955, 6.179, 13.122], [-1.962, 6.18, 13.121], [-0.006, 9.129, 14.774], [-0.005, 3.511, 14.855], [1.952, 5.071, 15.818], [-1.963, 5.072, 15.818], [-0.006, 1.018, 16.835], [-0.006, 6.53, 16.89], [-1.978, 3.867, 18.252], [1.966, 3.866, 18.252], [-0.006, 5.275, 19.362], [-0.006, 10.802, 19.378], [1.962, 6.668, 20.513], [-1.975, 6.668, 20.514]]}}, {"contact_face": "(10-10)", "contact_strains_percent": [0.7, -3.1], "area_angstrom2": 65.2, "formula": "Ge43Pt17Si41Te24", "electron_barrier_eV": 0.84, "hole_barrier_eV": 0.19, "interface_energy_J_per_m2": 0.55, "rough_electron_barriers_at_the_semiconductors_upper_and_lower_faces_from_the_field_in_its_middle_eV": [0.9, 0.79], "k_mesh": [4, 4, 1], "largest_force_eV_per_angstrom": 0.102, "relaxation_settled": true, "thickest_mixed_layer_angstrom": 0.5, "contact_atoms": 41, "contact_atoms_over_3.6_angstrom_from_the_semiconductors": 26, "structure_from_the_learned_potential": {"lattice_angstrom": [[3.921, 5.545, 0.0], [-7.841, 5.545, 0.0], [2.05, -4.579, 42.916]], "species": ["Te", "Te", "Te", "Te", "Te", "Te", "Pt", "Pt", "Pt", "Pt", "Ge", "Si", "Ge", "Si", "Si", "Ge", "Si", "Ge", "Si", "Si", "Ge", "Ge", "Ge", "Si", "Ge", "Si", "Ge", "Si", "Si", "Si", "Si", "Ge", "Ge", "Ge", "Si", "Si", "Si", "Ge", "Ge", "Ge", "Si", "Si", "Si", "Ge", "Ge", "Ge", "Si", "Si", "Si", "Ge", "Ge", "Ge", "Si", "Si", "Si", "Ge", "Ge", "Ge", "Si", "Si", "Si", "Ge", "Ge", "Ge", "Si", "Si", "Si", "Ge", "Ge", "Ge", "Si", "Si", "Si", "Ge", "Ge", "Ge", "Ge", "Ge", "Ge", "Si", "Si", "Si", "Si", "Ge", "Si", "Ge", "Si", "Ge", "Ge", "Ge", "Si", "Ge", "Si", "Pt", "Ge", "Pt", "Pt", "Pt", "Te", "Te", "Te", "Te", "Te", "Te", "Pt", "Pt", "Pt", "Te", "Te", "Te", "Te", "Te", "Te", "Pt", "Pt", "Pt", "Te", "Te", "Te", "Te", "Te", "Te", "Pt", "Pt", "Pt"], "cartesian_positions_angstrom": [[1.875, 3.737, -17.974], [0.566, 7.521, -17.805], [-4.7, 5.65, -17.757], [-1.561, 4.909, -16.746], [-0.171, 0.824, -16.602], [-2.665, 8.443, -15.705], [2.392, 4.212, -15.322], [-0.27, 6.879, -15.292], [-0.267, 3.123, -15.252], [-5.774, 5.491, -15.175], [-2.516, 2.848, -14.272], [0.494, 5.034, -14.136], [-6.116, 7.66, -14.14], [-3.78, 5.013, -13.929], [-3.702, 10.327, -13.933], [-2.109, 6.798, -13.646], [-1.949, 2.885, -11.879], [0.054, 4.271, -11.833], [-5.924, 8.299, -11.8], [-1.935, 8.22, -11.687], [-3.967, 4.168, -11.685], [-3.896, 9.582, -11.686], [-1.924, 1.432, -9.914], [0.048, 5.577, -9.835], [-5.893, 6.932, -9.824], [-3.918, 11.091, -9.824], [-1.956, 6.875, -9.737], [-3.952, 5.549, -9.756], [-1.937, 2.779, -7.897], [-5.886, 8.318, -7.853], [-1.966, 8.309, -7.82], [0.021, 4.18, -7.869], [-3.923, 9.705, -7.851], [-3.921, 4.14, -7.826], [-3.92, 5.539, -5.877], [-7.844, 5.546, -5.886], [0.009, 5.549, -5.89], [-1.96, 6.923, -5.868], [-5.879, 6.929, -5.888], [1.968, 6.946, -5.908], [-1.96, 8.317, -3.921], [-5.881, 8.317, -3.921], [-1.96, 2.772, -3.921], [-3.921, 4.158, -3.921], [-3.921, 9.703, -3.921], [0.0, 4.158, -3.921], [-3.921, 5.545, -1.96], [0.0, 0.0, -1.96], [0.0, 5.545, -1.96], [-1.96, 6.931, -1.96], [-5.881, 6.931, -1.96], [1.96, 6.931, -1.96], [-1.96, 8.317, 0.0], [-5.881, 8.317, 0.0], [-1.96, 2.772, 0.0], [-3.921, 4.158, 0.0], [-3.921, 9.703, 0.0], [0.0, 4.158, 0.0], [-3.921, 5.545, 1.96], [-7.841, 5.545, 1.96], [0.0, 5.545, 1.96], [-1.96, 6.931, 1.96], [-5.881, 6.931, 1.96], [1.96, 6.931, 1.96], [-1.96, 8.317, 3.921], [1.96, 2.772, 3.921], [-1.96, 2.772, 3.921], [-3.921, 4.158, 3.921], [-3.921, 9.703, 3.921], [0.0, 4.158, 3.921], [-3.927, 5.562, 5.864], [-7.833, 5.55, 5.9], [-0.015, 5.539, 5.861], [-1.962, 6.947, 5.907], [-5.874, 6.958, 5.932], [1.946, 6.916, 5.869], [-0.018, 4.072, 7.747], [-3.942, 4.196, 7.824], [-3.905, 9.736, 7.891], [-2.005, 2.75, 7.826], [-1.961, 8.342, 7.892], [-5.86, 8.318, 7.952], [-0.066, 5.458, 9.646], [1.935, 6.799, 9.7], [-3.97, 5.667, 9.727], [-1.945, 6.925, 9.827], [-7.761, 5.58, 9.86], [-5.886, 7.134, 10.091], [-3.748, 4.282, 11.63], [-0.104, 4.318, 11.77], [-2.299, 2.278, 11.823], [-3.93, 10.012, 12.017], [-1.708, 7.37, 12.217], [1.861, 2.856, 12.324], [-0.149, 1.48, 12.872], [0.232, 6.353, 13.118], [-1.783, 9.489, 13.167], [-2.451, 5.469, 13.374], [-4.876, 6.46, 13.991], [1.837, 4.602, 14.424], [-3.52, 3.008, 14.648], [-2.942, 9.246, 15.655], [-0.383, 1.799, 15.63], [-1.628, 5.626, 15.913], [0.434, 4.154, 16.722], [-0.888, 7.968, 16.916], [-6.129, 6.051, 16.684], [-5.425, 8.324, 17.883], [1.13, 6.49, 17.966], [-4.178, 4.772, 18.01], [-7.41, 5.618, 19.225], [-0.814, 3.748, 19.16], [-2.14, 7.476, 19.259], [-0.124, 6.067, 20.346], [-5.418, 4.256, 20.4], [1.184, 2.404, 20.329], [1.95, 4.746, 21.409], [-3.427, 2.84, 21.542], [-4.703, 6.576, 21.553], [-0.051, 2.058, 22.773], [-1.34, 5.571, 22.766], [-2.756, 9.349, 22.784], [-0.783, 7.904, 23.93], [-5.947, 6.152, 23.917], [0.686, 4.323, 23.922]]}, "structure_relaxed_in_r2scan": {"lattice_angstrom": [[3.921, 5.545, 0.0], [-7.841, 5.545, 0.0], [2.017, -4.54, 42.907]], "species": ["Te", "Te", "Te", "Te", "Te", "Te", "Pt", "Pt", "Pt", "Pt", "Ge", "Si", "Ge", "Si", "Si", "Ge", "Si", "Ge", "Si", "Si", "Ge", "Ge", "Ge", "Si", "Ge", "Si", "Ge", "Si", "Si", "Si", "Si", "Ge", "Ge", "Ge", "Si", "Si", "Si", "Ge", "Ge", "Ge", "Si", "Si", "Si", "Ge", "Ge", "Ge", "Si", "Si", "Si", "Ge", "Ge", "Ge", "Si", "Si", "Si", "Ge", "Ge", "Ge", "Si", "Si", "Si", "Ge", "Ge", "Ge", "Si", "Si", "Si", "Ge", "Ge", "Ge", "Si", "Si", "Si", "Ge", "Ge", "Ge", "Ge", "Ge", "Ge", "Si", "Si", "Si", "Si", "Ge", "Si", "Ge", "Si", "Ge", "Ge", "Ge", "Si", "Ge", "Si", "Pt", "Ge", "Pt", "Pt", "Pt", "Te", "Te", "Te", "Te", "Te", "Te", "Pt", "Pt", "Pt", "Te", "Te", "Te", "Te", "Te", "Te", "Pt", "Pt", "Pt", "Te", "Te", "Te", "Te", "Te", "Te", "Pt", "Pt", "Pt"], "cartesian_positions_angstrom": [[1.8, 3.695, -17.948], [0.593, 7.463, -17.821], [-4.693, 5.61, -17.747], [-1.598, 4.939, -16.759], [-0.153, 0.823, -16.648], [-2.775, 8.459, -15.643], [2.405, 4.242, -15.304], [-0.247, 6.857, -15.298], [-0.298, 3.125, -15.277], [-5.778, 5.527, -15.176], [-2.502, 2.816, -14.223], [0.465, 5.006, -14.122], [-6.214, 7.657, -14.092], [-3.786, 5.025, -13.926], [-3.684, 10.333, -13.898], [-2.111, 6.811, -13.657], [-1.959, 2.882, -11.829], [0.048, 4.274, -11.809], [-5.91, 8.312, -11.766], [-1.912, 8.213, -11.672], [-3.963, 4.191, -11.676], [-3.874, 9.578, -11.65], [-1.926, 1.426, -9.882], [0.048, 5.576, -9.805], [-5.892, 6.935, -9.803], [-3.913, 11.093, -9.799], [-1.948, 6.876, -9.724], [-3.952, 5.56, -9.743], [-1.936, 2.781, -7.883], [-5.885, 8.322, -7.842], [-1.961, 8.312, -7.815], [0.022, 4.179, -7.853], [-3.921, 9.705, -7.841], [-3.916, 4.146, -7.822], [-3.917, 5.539, -5.872], [-7.842, 5.544, -5.88], [0.01, 5.549, -5.883], [-1.957, 6.927, -5.867], [-5.877, 6.929, -5.884], [1.969, 6.946, -5.901], [-1.96, 8.317, -3.921], [-5.881, 8.317, -3.921], [-1.96, 2.772, -3.921], [-3.921, 4.158, -3.921], [-3.921, 9.703, -3.921], [0.0, 4.158, -3.921], [-3.921, 5.545, -1.96], [0.0, 0.0, -1.96], [0.0, 5.545, -1.96], [-1.96, 6.931, -1.96], [-5.881, 6.931, -1.96], [1.96, 6.931, -1.96], [-1.96, 8.317, 0.0], [-5.881, 8.317, 0.0], [-1.96, 2.772, 0.0], [-3.921, 4.158, 0.0], [-3.921, 9.703, 0.0], [0.0, 4.158, 0.0], [-3.921, 5.545, 1.96], [-7.841, 5.545, 1.96], [0.0, 5.545, 1.96], [-1.96, 6.931, 1.96], [-5.881, 6.931, 1.96], [1.96, 6.931, 1.96], [-1.96, 8.317, 3.921], [1.96, 2.772, 3.921], [-1.96, 2.772, 3.921], [-3.921, 4.158, 3.921], [-3.921, 9.703, 3.921], [0.0, 4.158, 3.921], [-3.923, 5.558, 5.858], [-7.832, 5.552, 5.896], [-0.016, 5.536, 5.851], [-1.961, 6.942, 5.898], [-5.868, 6.954, 5.928], [1.944, 6.913, 5.86], [-0.01, 4.059, 7.721], [-3.943, 4.194, 7.809], [-3.896, 9.732, 7.875], [-2.009, 2.756, 7.799], [-1.955, 8.338, 7.868], [-5.848, 8.32, 7.937], [-0.078, 5.46, 9.591], [1.923, 6.811, 9.675], [-3.972, 5.653, 9.714], [-1.95, 6.926, 9.813], [-7.763, 5.603, 9.833], [-5.876, 7.141, 10.076], [-3.786, 4.249, 11.613], [0.092, 4.42, 11.742], [-2.401, 2.196, 11.838], [-3.915, 10.004, 11.982], [-1.721, 7.378, 12.209], [1.906, 2.881, 12.307], [-0.197, 1.59, 12.801], [0.19, 6.356, 13.226], [-1.817, 9.488, 13.188], [-2.471, 5.441, 13.305], [-4.865, 6.453, 13.911], [1.942, 4.604, 14.472], [-3.577, 3.04, 14.682], [-2.968, 9.252, 15.661], [-0.361, 1.84, 15.605], [-1.454, 5.642, 15.776], [0.503, 4.141, 16.747], [-0.907, 7.96, 16.942], [-6.147, 6.043, 16.647], [-5.415, 8.26, 17.881], [1.135, 6.511, 17.968], [-4.252, 4.766, 17.998], [-7.492, 5.611, 19.306], [-0.778, 3.768, 19.142], [-2.146, 7.448, 19.254], [-0.095, 6.071, 20.323], [-5.446, 4.247, 20.405], [1.191, 2.409, 20.334], [2.01, 4.756, 21.345], [-3.456, 2.854, 21.535], [-4.723, 6.55, 21.548], [-0.046, 2.101, 22.751], [-1.288, 5.581, 22.729], [-2.78, 9.347, 22.763], [-0.803, 7.905, 23.885], [-6.008, 6.161, 23.892], [0.69, 4.325, 23.928]]}}], "notes_on_the_results": {"notes": ["at hole barriers under 0.13 eV the Fermi level is inside r²SCAN's own valence band, whose holes may hold the barrier up", "the search could add or remove atoms at the chemical potentials given, as if from a reservoir, and the interface energy includes what that gained; had the two crystals been their only source, with pure elements left over, the same cells would give 0.74 J/m², or less if those elements reacted in turn"]}, "run_times": ["structure search with the learned potential PET-MAD, 2 runs (76 to 125 atoms): 360 to 626 s each on 16 vCPUs (AMD EPYC).", "r²SCAN relaxation in our DFT code, 2 runs (76 to 125 atoms): 147 to 163 s each on 16 vCPUs (AMD EPYC, Intel Xeon).", "r²SCAN single point in our DFT code (76 atoms): 257 s on 16 vCPUs (Intel Xeon).", "r²SCAN single point in our DFT code (125 atoms): 483 s on 16 vCPUs (Intel Xeon)."]}